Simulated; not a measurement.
{"formula": "Ag3Au3Al2", "space_group": "P-62m", "property": "electric field gradients and quadrupole couplings", "method": {"name": "r²SCAN", "program": "dft", "known_error": "These runs use's own PAW data, which differ from the ground state's."}, "notes": ["The gradients are for atoms at rest. Vzz is the tensor's principal value of largest size. A coupling is the size of eQVzz/h, for the isotope's tabulated quadrupole moment Q (Stone, IAEA, INDC(NDS)-0833, 2021).", "Spin–orbit coupling is left out, which can move the gradients at and beside Au. In our tests it moved some heavy elements' by next to nothing, and Bi's in Bi₂Se₃ by over half."], "caution": "Some of these results are doubtful; see the notes after them.", "structure": {"cell": {"a": 7.334, "c": 2.899}, "sites": [["Ag", "3f", 0.231, 0, 0], ["Au", "3g", 0.5996, 0, 0.5], ["Al", "2c", "1/3", "2/3", 0]], "relaxed_in": "r²SCAN", "starting_structure": "a calculated one from the Alexandria database"}, "values": {"sites": {"Ag": {"Vzz_1e21_V_per_m2": -3.55, "asymmetry": 0.68}, "Au": {"Vzz_1e21_V_per_m2": -10.8, "asymmetry": 0.72, "Vzz_axis": "along c (towards a neighbouring Au)", "isotope": "197Au", "quadrupole_coupling_size_MHz": 143, "highest_NQR_line_MHz": 77.5}, "Al": {"Vzz_1e21_V_per_m2": -0.14, "asymmetry": 0.0, "isotope": "27Al", "quadrupole_coupling_size_MHz": 0.506, "highest_NQR_line_MHz": 0.152}}}, "ground_state": {"method": "r²SCAN", "program": "dft", "energy_above_hull_meV_per_atom": 6, "magnetic_order": "none"}, "notes_on_the_results": {"notes": ["By Löwdin's projections in the DFT code, Au's d orbitals hold 9.66 electrons, and dxy + dx²−y² − (dxz + dyz)/2 − dz² is +0.02, with z along the axis of Vzz. These counts move charge from anions to cations, so they compare only between sites with like neighbours, and to about 0.03 electron. A positive imbalance makes Vzz more positive, but uneven p orbitals, which aren't counted, often outweigh it.", "The gradient at Au is less sure than the known error says. Those of linear gold(I) were 11 to 38% too small, and those of square-planar gold(III) up to 1.9 mm/s off, most of all where the measured one is near zero.", "At Ag and Al, a coarser mesh of k-points may change the gradient by up to a quarter, or by 0.04 × 10²¹ V/m² where it is small."]}, "run_times": {"this_property": ["r²SCAN single point with electric field gradients (8 atoms, 3,388 k-points): 50 s on 4 vCPUs (Intel Xeon).", "r²SCAN single point with electric field gradients on a coarser k-mesh as a check (8 atoms, 1,782 k-points): 47 s on 4 vCPUs (Intel Xeon).", "r²SCAN single point (8 atoms, 833 k-points): 32 s on 4 vCPUs (AMD EPYC).", "Together these used 8.6 vCPU-minutes."]}}